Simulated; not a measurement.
{"formula": "Yb2CdS4", "space_group": "Fd-3m", "property": "relaxed structure and ground state", "method": {"name": "vdW-DF-cx", "program": "VASP 6.6.1", "in_general": "The crystal is relaxed with density functional theory in VASP, a plane-wave PAW code, using vdW-DF-cx, a nonlocal van der Waals functional, with spin. DFT starts from a learned potential's guess (PET-MAD or PET-OMat) where that lies near the starting structure, and from the starting structure too where the guess goes far. A few collinear magnetic orders are tried wherever a moment survives, and the relaxation keeps the starting symmetry unless such an order lowers it. All this is at 0 K, for perfectly ordered crystals, without zero-point energy, spin–orbit coupling or a Hubbard U. VASP gives the energies, forces and stresses, and our own optimiser moves the atoms and the cell, with the stress corrected for the finite cutoff.", "caveats": ["The ground state's runs didn't search the filling of the open d or f shell, so a state of lower energy, perhaps with a gap, may have been missed."]}, "notes": ["Yb's 4f electrons are in the valence. Functionals often place such levels poorly, and we haven't tested vdW-DF-cx on them."], "structure": {"origin_choice": 2, "cell": {"a": 11.049}, "sites": [["Yb", "16c", 0, 0, 0], ["Cd", "8b", 0.375, 0.375, 0.375], ["S", "32e", 0.243, 0.243, 0.243]], "relaxed_in": "vdW-DF-cx", "starting_structure": "a calculated one from the Materials Project", "before_relaxation": {"space_group": "Fd-3m", "origin_choice": 2, "cell": {"a": 11.348}, "sites": [["Yb", "16c", 0, 0, 0], ["Cd", "8b", 0.375, 0.375, 0.375], ["S", "32e", 0.2451, 0.2451, 0.2451]]}}, "values": {"volume_Å3_per_atom": 24.09, "density_g_per_cm3": 5.78, "formation_energy_eV_per_atom": -1.422, "band_gap_eV": 0.0, "magnetic_order": "antiferromagnetic", "net_spin_moment_μB_per_formula_unit": 0.0, "largest_atomic_spin_moment_μB": 0.44}, "notes_on_the_results": {"notes": ["Relaxed Yb₂CdS₄: space group Fd-3m, 14 atoms in the primitive cell, 24.09 Å³ per atom, 5.78 g/cm³", "Neighbours: Yb has 6 S at 2.69 Å [YbS₆ octahedron, angles 87 to 93°]. Cd has 4 S at 2.53 Å [CdS₄ tetrahedron]. S has 1 Cd at 2.53 Å and 3 Yb at 2.69 Å. The shortest Yb–Yb distance is 3.91 Å.", "Formation energy: −1.422 eV per atom, from fcc Yb (space group Fm-3m), hcp Cd (space group P6_3/mmc) and orthorhombic S₈ (space group Fddd).", "Magnetism: undecided, since the lowest states are too close to rank with confidence. One has a net moment of 1.2 μB per formula unit, and the results here are for another, which is antiferromagnetic, with no net moment. Spins are opposed in 1/3 of the Yb–Yb pairs at 3.91 Å. The spins form (100) layers 2.8 Å apart, two up and two down. The moments within atomic spheres, whose radii are about 0.4 of each atom's shortest bond and so grow with it, are Yb ±0.44; S ±0.06 and ±0.02 μB. DFT often gives a metal weak moments that the real one lacks, so these may not be real.", "This is the lowest state found from 14 collinear starts. On the structure relaxed from parallel spins, rougher runs with fewer k-points give the states these energies in meV per Yb, by the share of Yb–Yb pairs that are opposed: parallel, 0; this order (1/3 at 3.91 Å and 2/3 at 6.77 Å), +1.7; 2/3 at 3.91 Å and 2/3 at 6.77 Å, +8.6; 2/3 at 3.91 Å and 1/3 at 6.77 Å, +9.2. With the full k-points, and relaxed only where that promised a gain, this state lies 2.4 meV per Yb below parallel spins. Relaxing this order promised next to no gain, so its structure is the one to which the parallel start relaxed. The list leaves out the state without moments, which lies at +18.4.", "Band gap (vdW-DF-cx): none, so it is a metal. The density of states at the Fermi level, averaged over about 0.1 eV, is 1.39 per eV per atom."]}, "run_times": {"this_calculation": ["VASP, vdW-DF-cx single point, 19 runs (14 atoms): from 71 s (16 k-points, spin-polarised, light settings) to 74 min (4×4×4 k-mesh, spin-polarised, light settings) on 16 vCPUs, summing to 3.4 h.", "VASP, vdW-DF-cx single point, 3 runs (28 atoms, spin-polarised): from 10 min (32 k-points, light settings) to 17 min (108 k-points) on 32 vCPUs (AMD EPYC), summing to 38 min.", "The learned potential PET-OMat, finite-difference Hessian to precondition DFT's relaxation (14 atoms): 9 s on 4 vCPUs (AMD EPYC).", "VASP, vdW-DF-cx relaxation (14 atoms, 4×4×4 k-mesh, spin-polarised, 6 steps): 16 min on 16 vCPUs (AMD EPYC).", "VASP, vdW-DF-cx single point with band energies (28 atoms, 108 k-points, bands at 42 k-points, spin-polarised): 38 min on 32 vCPUs (Intel Xeon).", "Together these used 99 vCPU-hours."]}}